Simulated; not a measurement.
{"fragment": "SiBr2Cl", "formula": "SiBr2Cl", "face": "C54-TiSi₂(131)", "about": "Part of a network of reactions for the thermal atomic layer deposition of TiSi2 on itself. The slab was cut from the crystal at rev-vdW-DF2's lattice (a = 4.805, b = 8.267, c = 8.541 Å), and is 7.5 Å thick, with its lowest 50% of atoms held and Si and Ti outermost. In rev-vdW-DF2 its surface energy is 10% above that of the lowest face that was tried, (111), at chemical potentials midway between those of the film's equilibria with its two neighbouring solids. In rev-vdW-DF2's tests of this slab with Cl, CO and an adatom, a finer k-mesh than the energies' moved an energy of adsorption by up to 0.01 eV (0.8%), a wider cell (where the site was the same) by 0.008 eV (0.5%), and more held layers by 0.01 eV (0.7%), where the percentages are of those energies' mean size. By rev-vdW-DF2's static energies this ending would take up more Si even at the film's Si-poor limit, so a lone fragment here binds to a face that would probably be partly covered. The film is taken to be this form of the crystal, though it may grow in another, or be amorphous.", "method": "Plane-wave PAW DFT. rev-vdW-DF2 made the structures and vibrations, from starts that learned potentials proposed, and r²SCAN+rVV10, optB88-vdW and RPBE are single points on those structures. optB88-vdW is close kin to rev-vdW-DF2, so their agreement shows little, and RPBE has no dispersion, so it binds large fragments too weakly. A star marks what is adsorbed. Each fragment is alone in its cell on a clean face, where a film that grows is crowded and rough. Energies are electronic, with no zero-point energy unless they say so. The slab is Ti24Si48, with its lowest 36 atoms held, in a cell of 1.11 nm² by 25 Å, with a dipole correction. Its k-mesh is 2×2 shifted for structures and 3×3 shifted for energies, which are extrapolated from a Gaussian smearing of 0.2 eV. Each energy had a search for lower electronic states. rev-vdW-DF2's also tested for a magnet, and the other methods have spin only where it found one. Free molecules and solids were relaxed in rev-vdW-DF2 too, in cells and meshes of their own, and each method has one cutoff for them and the slab. Atoms count as bonded within 1.22 times the sum of their covalent radii plus 0.1 Å, and hollows of different stacking aren't told apart. Wavenumbers are with the slab held still, so by the reduced mass the stretch of a bond to one of its atoms is too low, by up to about half where that atom is much the lighter.", "search": "The learned potential PET-MAD relaxed 112 starts, which were made by docking it at random sites. It then tried 64 changes to the lowest. Another learned potential relaxed 144 more starts. DFT relaxed 3 of the proposed structures.", "known_errors": ["Against 9 binding energies of H, O and small molecules on Ru, Rh and Ir, derived from measurements, the mean absolute error was 0.33 eV (29% of the mean size) in rev-vdW-DF2, 0.49 (43%) in r²SCAN+rVV10, 0.33 (29%) in optB88-vdW and 0.29 (25%) in RPBE. In rev-vdW-DF2, all of them were too strong. RPBE's error is mostly that of NH₃ and two alkanes, which it binds too weakly or not at all. In rev-vdW-DF2, 7 differences between them of over 0.2 eV (0.61 on average) were 25% off, and 100% had the right sign. So rev-vdW-DF2 missed our pass mark (0.2 eV and 25%, with differences under 50% off and 85% right in sign). Trends between faces are barely tested. No measured case had a halogen, a precursor or a large ligand, or was on Mo or a compound.", "A random 75 early fragments were searched again, about three times as hard and from another seed. In rev-vdW-DF2 that found a state over 0.1 eV lower (3% of a mean formation energy) in 6 of them, by at most 0.8 eV. The larger ones among them had had about 50 to 65 starts on PET-MAD, where later ones have 112."], "first_starts_that_became_something_else_on_PET-MAD": {"SiBrCl* + Br*": 22, "SiBr* + Br* + Cl*": 19, "SiCl* + 2 Br*": 12, "SiBr2* + Cl*": 6, "others": 3}, "formation_energy_eV": {"reaction": "HCl(g) + SiH4(g) + 2 HBr(g) → SiBr2Cl* + 3.5 H2(g)", "rev-vdW-DF2": -4.7, "r²SCAN+rVV10": -4.71, "optB88-vdW": -4.77, "RPBE": -3.3, "range": "1.47 eV, 34% of their mean size (0.07 eV without RPBE)", "signs": "agree"}, "in_rev-vdW-DF2": {"bonded": "Si to 1 Si and 2 Ti; Br to 1 Ti (×2)", "bonds_to_the_slab_Å": {"Si2–Ti(s)": [2.54, 3.06], "Si2–Si(s)": [2.84], "Br3–Ti(s)": [2.53], "Br4–Ti(s)": [2.65]}, "own_bonds_Å": {"Cl1–Si2": 2.09, "Si2–Br3": 2.61, "Si2–Br4": 2.54}, "bader_charge_e": -0.8, "bader_charges_e": {"Cl1": -0.72, "Si2": 1.0, "Br3": -0.53, "Br4": -0.55}, "work_function_eV": {"clean": 4.38, "with_it": 4.87}, "d_band_centre_of_the_bonded_atoms_when_clean_eV": 1.04, "largest_move_of_a_slab_atom_Å": 0.16, "wavenumbers_cm-1": "44 46 53 82 93 106 120 136 142 196 241 492", "poses_and_their_eV_above_it_on_the_structures_mesh": [["Si to 1 Si and 2 Ti; Br to 1 Ti (×2)", 0.0], ["Cl to 1 Ti; Si to 1 Si and 2 Ti; Br to 1 Ti", 0.05], ["Cl to 1 Ti; Si to 1 Si; Br to 1 Ti", 0.52]], "structure_Å": "Cl1 0.00 0.00 3.55; Si2 -0.79 0.73 1.76; Br3 -0.80 3.22 2.56; Br4 -3.24 0.59 2.40; Ti(s) 0.17 0.32 -0.55; Ti(s) -0.70 3.25 0.03; Si(s) -1.85 -1.14 -0.09; Ti(s) -4.31 0.05 0.04"}, "run_times": ["a search for a fragment's poses with the learned potential PET-MAD (76 atoms): 646 s on 16 vCPUs (Intel Xeon).", "relaxations with a learned potential, and not DFT (76 atoms): 19 s on one shared H100.", "rev-vdW-DF2 relaxation of a slab, 4 runs (72 to 76 atoms): 31 to 108 s each on 16 vCPUs (AMD EPYC, Intel Xeon).", "rev-vdW-DF2 single point on a slab, with a search for lower electronic states, 4 runs (72 to 76 atoms): 14 to 407 s each on 16 vCPUs (AMD EPYC, Intel Xeon).", "r²SCAN+rVV10 single point on a slab, with a search for lower electronic states, 2 runs (72 to 76 atoms): 73 to 104 s each on 16 vCPUs (AMD EPYC).", "optB88-vdW single point on a slab, with a search for lower electronic states, 2 runs (72 to 76 atoms): 31 to 62 s each on 16 vCPUs (AMD EPYC, Intel Xeon).", "RPBE single point on a slab, with a search for lower electronic states, 2 runs (72 to 76 atoms): 29 to 40 s each on 16 vCPUs (AMD EPYC, Intel Xeon).", "rev-vdW-DF2 force constants of an adsorbate by finite differences in the DFT code (76 atoms): 793 s on 16 vCPUs (Intel Xeon)."]}